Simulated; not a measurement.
{"formula": "TlZnMoF6", "space_group": "Imma", "property": "refractive index and optical absorption", "method": {"name": "r²SCAN+U by independent particles, moved to HSE06's gap, without excitons, local fields, phonons or spin–orbit coupling", "program": "dft", "known_error": "We have no test on magnets, and in our tests on 54 other crystals with direct gaps over 1.2 eV, it missed the refractive index measured below the gap by 3% on average."}, "notes": ["In a magnet one shift for all transitions is crude, and those within an ion's own shell, which colour many such crystals, are missing. With Tl, spin–orbit coupling could lower the edge by anything from almost nothing to about 1.2 eV, and no value from this spectrum is corrected for that. If p, d or f levels of Tl form a band edge, spin–orbit coupling mixes them, which can brighten a weak or forbidden transition, though not one that parity forbids, and can shrink the spread between polarisations.", "Spin–orbit coupling, which is left out, may change the gap and this spectrum.", "The onsets share the error of HSE06's gap. In our one test on a magnet of a 4d or 5d metal HSE06's gap was about 2 eV wider than the measured one, and in 44 magnetic insulators of 3d metals it missed by 0.7 eV on average.", "Coordinates of k are in the reciprocal axes of the conventional cell.", "The remaining notes are on the crystal's structure and ground state.", "The gap in r²SCAN+U may be too narrow, but a U on Mo or W can also open a gap in a crystal that is really a metal.", "r²SCAN+U can choose the wrong magnetic order, or give one to a crystal that really has none."], "caution": "Some of these results are doubtful; see the notes after them.", "structure": {"cell": {"a": 7.404, "b": 7.649, "c": 10.774}, "sites": [["Tl", "4e", 0, 0.25, 0.5434], ["Zn", "4c", 0.25, 0.25, 0.25], ["Mo", "4a", 0, 0, 0], ["F", "4e", 0, 0.25, 0.3058], ["F", "4e", 0, 0.25, 0.9245], ["F", "16j", 0.2112, 0.0651, 0.1153]], "relaxed_in": "r²SCAN+U (U = 2.7 eV on Mo)", "starting_structure": "a calculated one from the Alexandria database"}, "values": {"refractive_index_at_long_wavelengths": 1.64, "electronic_permittivity": 2.7, "refractive_index_at_589_nm": 1.67, "refractive_index_at_589_nm_by_polarisation": {"along a": 1.68, "along b": 1.68, "along c": 1.66}, "birefringence_at_long_wavelengths": 0.018, "birefringence_at_589_nm": 0.024, "abbe_number": 30, "onset_of_direct_absorption_at_1_per_μm_eV": 3.37, "onset_above_band_gap_eV": 0.14, "onset_of_direct_absorption_at_10_per_μm_eV": 5.71, "direct_absorption_at_589_nm_per_μm": 0, "efficiency_of_an_ideal_solar_cell_0.5_μm_thick_by_direct_absorption_percent": 1.3}, "ground_state": {"method": "r²SCAN+U", "program": "dft", "energy_above_hull_meV_per_atom": 9, "magnetic_order": "antiferromagnetic"}, "notes_on_the_results": {"notes": ["Every transition is moved down by 0.05 eV, which makes the least direct gap 3.27 eV, as in HSE06. The band gap in HSE06 is 3.22 eV, and without phonons nothing is absorbed between the two.", "The transition across r²SCAN+U's least direct gap, at the zone-boundary point k = (0, 0, 1), is forbidden or nearly so: its Kane energy 2|p|²/m is under 0.01 eV. The first transition at that point whose mean Kane energy is 1 eV or more lies 1.83 eV higher.", "Some polarisation reaches 1 per μm at 3.33 eV, but from 4.09 to 4.29 eV none does, and only at 5.14 eV do they all. By axis, it is first reached at 3.33 eV along a, 4.06 eV along b and 5.14 eV along c. In between, the strongest absorption falls back to 0.90 per μm, at 4.22 eV.", "Up to 10 eV, the mean ε₂, smoothed by 0.1 eV, has a peak of 2.9 at 7.6 eV.", "The mean indices, the absorption, its onsets and the efficiency are from n and k averaged over the three principal polarisations, whose permittivities are the eigenvalues of the complex tensor. The electronic permittivity is the mean of those eigenvalues in the static limit, and so needn't be the mean index squared.", "A weaker band lies below the main absorption, and the onset at 1 per μm may be either's."]}, "run_times": {"this_property": ["HSE06 single point with band energies (18 atoms, 16 k-points, bands at 2 k-points, spin-polarised): 30 s on 16 vCPUs (Intel Xeon).", "PBEsol+U single point (18 atoms, 2×2×2 k-mesh, spin-polarised): 10 s on 4 vCPUs (Intel Xeon).", "HSE06 single point (18 atoms, 16 k-points, spin-polarised): 15 s on 16 vCPUs (Intel Xeon).", "r²SCAN+U single point with independent-particle optics (18 atoms, 5×5×5 k-mesh, 153 bands, k·p interpolation between the k-points, spin-polarised): 64 s on 16 vCPUs (Intel Xeon).", "r²SCAN+U single point with independent-particle optics (18 atoms, 5×5×5 k-mesh, 1 k-point for the optics, 41 empty bands, spin-polarised): 27 s on 16 vCPUs (Intel Xeon).", "Together these used 37 vCPU-minutes."]}}